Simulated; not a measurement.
{"formula": "ScNiSi3", "space_group": "Cmmm", "property": "Seebeck coefficient against doping and temperature", "of": {"carriers": "holes"}, "method": {"name": "Boltzmann equation at a constant relaxation time, on r²SCAN's bands with spin–orbit coupling", "program": "The DFT code and BoltzTraP2 26.3.1", "known_error": "In our tests on six undoped semimetals at 300 K, it had the wrong sign in four, and missed the measured coefficients by 9 to 177 μV/K. In later tests with the DFT code on ScAs and WSi₂, whose bands overlap by over 1 eV, it had the right signs, and missed their small coefficients by up to 7 μV/K. Our only test on a doped crystal whose bands overlap by over 0.1 eV in r²SCAN was Cu₃SbSe₄, which is really a semiconductor, and there it missed measured coefficients by up to 340 μV/K. Our checks add no k-points between the lines that a note describes, so a value can occasionally be off by several times what they show, above all where many bands cross near an edge, as in a supercell."}, "notes": ["Each mass is that of one parabolic band with as many holes and the same conductivity or Seebeck coefficient. Those are of the holes alone, and count the undoped crystal's own among them. The Seebeck mass is null where no such band was found.", "The values without an axis are for grains of all orientations side by side.", "While one sign of carrier conducts, the coefficient depends on how the relaxation time changes with energy, and not on its length. The second set of values has scattering in proportion to the density of states, which in doped crystals missed measurements by more, nearly always falling short, and sometimes had the wrong sign. Among undoped semimetals it had the measured sign in CoSi, NbP, NbAs, TaAs and ScAs, but on r²SCAN's bands not in Fe₂VAl.", "Doping only moves the Fermi level in the static crystal's bands, which is crude at 10²¹ per cm³. Phonon drag and polarons are left out, and whether the crystal can be so doped or so heated isn't calculated."], "caution": "Some of these results are doubtful; see the notes after them.", "structure": {"cell": {"a": 3.835, "b": 20.594, "c": 3.82}, "sites": [["Sc", "4i", 0, 0.1695, 0], ["Ni", "4j", 0, 0.3877, 0.5], ["Si", "4i", 0, 0.4429, 0], ["Si", "4j", 0, 0.0573, 0.5], ["Si", "4j", 0, 0.2818, 0.5]], "relaxed_in": "r²SCAN", "starting_structure": "a calculated one from the Materials Project"}, "values": {"net_doping_per_cm3": [1e+18, 1e+19, 1e+20, 1e+21], "seebeck_coefficient_microvolt_per_K": {"300 K": [2, 2, 1, 0], "600 K": [5, 5, 5, 4], "900 K": [9, 9, 9, 8]}, "seebeck_coefficient_with_scattering_by_density_of_states_microvolt_per_K": {"300 K": [0, 0, 0, 1], "600 K": [0, 0, 0, 1], "900 K": [0, 0, 0, 0]}, "seebeck_coefficient_by_axis_microvolt_per_K": {"a": {"300 K": [4, 4, 4, 3], "600 K": [9, 9, 9, 8], "900 K": [13, 13, 13, 13]}, "b": {"300 K": [-5, -5, -5, -7], "600 K": [-4, -4, -5, -8], "900 K": [-1, -1, -2, -5]}, "c": {"300 K": [1, 1, 1, 0], "600 K": [4, 4, 4, 3], "900 K": [8, 8, 7, 7]}}, "conductivity_over_relaxation_time_1e18_per_ohm_m_s": {"300 K": [360, 360, 360, 360], "600 K": [350, 350, 350, 360], "900 K": [350, 350, 350, 360]}, "conductivity_over_relaxation_time_by_axis_1e18_per_ohm_m_s": {"a": {"300 K": [480, 490, 490, 500], "600 K": [480, 480, 480, 500], "900 K": [480, 480, 480, 500]}, "b": {"300 K": [140, 140, 140, 130], "600 K": [140, 130, 130, 130], "900 K": [130, 130, 130, 130]}, "c": {"300 K": [440, 440, 440, 440], "600 K": [440, 440, 440, 450], "900 K": [440, 440, 440, 440]}}, "undoped_seebeck_coefficient_microvolt_per_K": {"300 K": 2, "600 K": 5, "900 K": 9}, "undoped_seebeck_coefficient_with_scattering_by_density_of_states_microvolt_per_K": {"300 K": 0, "600 K": 0, "900 K": 0}, "undoped_seebeck_coefficient_by_axis_microvolt_per_K": {"a": {"300 K": 4, "600 K": 9, "900 K": 13}, "b": {"300 K": -5, "600 K": -4, "900 K": -1}, "c": {"300 K": 1, "600 K": 4, "900 K": 8}}, "undoped_conductivity_over_relaxation_time_1e18_per_ohm_m_s": {"300 K": 360, "600 K": 350, "900 K": 350}, "undoped_conductivity_over_relaxation_time_by_axis_1e18_per_ohm_m_s": {"a": {"300 K": 480, "600 K": 480, "900 K": 480}, "b": {"300 K": 140, "600 K": 140, "900 K": 130}, "c": {"300 K": 440, "600 K": 440, "900 K": 440}}, "undoped_carriers_of_each_sign_per_cm3": {"300 K": 5.2e+21, "600 K": 5.2e+21, "900 K": 5.2e+21}, "fermi_level_below_the_valence_band_top_eV": {"300 K": [0.91, 0.91, 0.92, 0.97], "600 K": [0.91, 0.91, 0.92, 0.97], "900 K": [0.91, 0.91, 0.91, 0.97]}, "conductivity_mass_in_electron_masses": {"300 K": [0.66, 0.66, 0.67, 0.74], "600 K": [0.68, 0.68, 0.68, 0.74], "900 K": [0.69, 0.69, 0.69, 0.74]}, "seebeck_mass_in_electron_masses": {"300 K": [0.5, 0.49, 0.46, null], "600 K": [0.65, 0.65, 0.64, 0.61], "900 K": [0.73, 0.73, 0.72, 0.72]}, "highest_power_factor_over_relaxation_time_1e10_W_per_m_K2_s": {"300 K": null, "600 K": 0.9, "900 K": 2.7}, "doping_at_that_power_factor_per_cm3": {"300 K": null, "600 K": 1e+17, "900 K": 1e+17}, "seebeck_coefficient_at_that_power_factor_microvolt_per_K": {"300 K": null, "600 K": 5, "900 K": 9}, "overlap_of_these_bands_eV": 2.41}, "ground_state": {"method": "r²SCAN", "program": "dft", "energy_above_hull_meV_per_atom": 0, "magnetic_order": "none"}, "notes_on_the_results": {"notes": ["The undoped crystal's own electrons and holes change the coefficient by 10 μV/K or more up to 10²¹ per cm³ at 300 K, up to 10²¹ at 600 K and up to 10²¹ at 900 K, and the second set's often at heavier doping and lower temperature too. Those values hang on the overlap, and on giving electrons and holes the same relaxation time.", "The bands have an overlap of 2.41 eV, against an overlap of 2.37 eV without spin–orbit coupling. A narrow gap or an overlap can change much with the method, and these results with it.", "Within 0.3 eV of their top, the valence bands have maxima at a point near k = (0.24, 0.01, 0.05) (4 valleys), at a point near k = (0.1, 1, 0.21) (4 valleys, 0.12 eV lower) and at a point near k = (0, 1, 0.17) (2 valleys, 0.16 eV lower). Here k is in the reciprocal axes of the conventional cell. Valleys with a barrier of under 15 meV between them count as one. Where two bands cross, the interpolation can make the crossing look like a valley.", "The sums count the calculated bands' states within 1.2 eV of the band edges, with BoltzTraP2's limit on the Fermi function's argument (fd._FD_XMAX) set to 60. For the second set, our script finds the mean squared velocity at each energy in bins of 0.005 meV, on up to eight randomly shifted k-meshes.", "BoltzTraP2 interpolated the bands from 3,116 k-points that symmetry leaves distinct, and misses further points in and around the overlap by about 6 meV. The crystal's lattice planes lie up to 10.3 Å apart, so each k-point near a band edge was put on a line of 16 across the zone, at right angles to those planes. As a check, the sums were repeated with lines of half as many, and with a Fourier series that is smoother from one line to the next, and on a coarser mesh of the interpolated bands, each time with other random shifts. That changes the given tables of Seebeck coefficients and conductivities by 2% or less, with a coefficient's size taken as at least 86 μV/K and at most 500. Any that it changes by over 5%, or doesn't give, is null, as is an axis's coefficient wherever its conductivity is. So is any mass or power factor that rests on one, or itself changes by over 10%, or whose best doping isn't settled.", "If the real crystal has a gap, even HSE06 may leave it too narrow or closed, since the structure was relaxed without one, which can move the bonds that set it.", "The undoped values hang on the overlap, and the coefficient above all on the assumption that electrons and holes have the same relaxation time.", "The highest power factor is sought among the dopings of 10¹⁷ to 10²¹ per cm³ that give the coefficient the carriers' own sign, and leave the Fermi level within 0.5 eV of the overlap. At 600 and 900 K it is still rising at one of those limits. At 600 and 900 K its coefficient is under 100 μV/K in size, so the carriers' own conduction of heat would leave a poor thermoelectric."]}, "run_times": {"this_property": ["r²SCAN+SOC single point with band energies, 14 runs (10 atoms, 324 k-points): from 21 s (bands at 60 k-points) to 1.7 min (bands at 230 k-points) on 16 vCPUs, summing to 15 min.", "BoltzTraP2, band interpolation and Boltzmann transport, 2 runs (10 atoms, 15 bands, 3,116 irreducible k-points): 3.4 min each on 16 vCPUs (AMD EPYC).", "BoltzTraP2, band interpolation and Boltzmann transport, 2 runs (10 atoms, 15 bands): 2.0 min (3,116 irreducible k-points) and 2.0 min (2,101 irreducible k-points) on 4 vCPUs (AMD EPYC).", "BoltzTraP2, band interpolation and search for valleys (10 atoms, 15 bands, 824 irreducible k-points): 25 s on 4 vCPUs (Intel Xeon).", "Together these used 6.1 vCPU-hours."]}}